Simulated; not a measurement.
{"formula": "YPd12Bi3", "space_group": "P4/mmm", "property": "orbital make-up of the electronic states", "method": {"name": "r²SCAN, with Löwdin's projections of the states", "program": "our DFT code", "known_error": "In our tests on 61 crystals, our DFT code and VASP agreed within 0.05 eV on a centre and 1 point on a share nine times in ten, but another choice of orbitals often changes a share by 10 to 60% of itself, and typically moves a centre by 0.1 eV, or by 0.3 for an early metal's d and 0.7 for a metal's p."}, "notes": ["Our DFT code projects the states on free atoms' orbitals, made orthogonal by Löwdin's method, and our own script averages over energy, so counts and shares are approximate.", "A shell's centre is the mean energy of the middle 80% of its filled states, over all its element's atoms, and its marks are the means around their 10% and 90% points. Its count includes its share of the bonds, so a formally empty shell has one too.", "Energies are from the Fermi level, and states are counted down to −12 eV, or −17 for Y 4d, Bi 6s and Bi 6p. A shell may have gaps between its marks, so its centre is a mean and needn't be a level. Weight in a distant band can pull a mark far out, and the centre too.", "Densities of states are of both spins, and are converged to about 5%, except beside narrow peaks and in dips. Those at the Fermi level are averaged over about 0.1 eV, so beside a steep edge they take in its tail.", "The rest of the states lies in shells that aren't named, such as most elements' outer s, or in no orbital, as between the atoms. Most metals' empty p shells aren't projected on, so their neighbours' counts and shares take in part of that weight.", "The d shell of Y is wide enough to take in part of the neighbours' states, so its weight in the filled states and at the Fermi level can be too high.", "These states are calculated without spin–orbit coupling, which would split Bi 6p."], "values": {"filled_shells": {"Y 4d": {"electrons_per_atom": 1.9, "centre_eV": -3.09, "lower_mark_eV": -4.8, "upper_mark_eV": -1.2}, "Pd 4d": {"electrons_per_atom": 9.3, "centre_eV": -2.92, "lower_mark_eV": -4.6, "upper_mark_eV": -1.3}, "Bi 6s": {"electrons_per_atom": 1.7, "centre_eV": -11.52, "lower_mark_eV": -12.7, "upper_mark_eV": -2.9}, "Bi 6p": {"electrons_per_atom": 3.0, "centre_eV": -4.72, "lower_mark_eV": -6.3, "upper_mark_eV": -1.2}}, "states_at_the_fermi_level_per_eV_per_atom": 0.51, "mean_states_per_eV_per_atom_in_ranges_from_the_fermi_level": {"−1.5 to 0 eV": 0.62, "−0.3 to 0 eV": 0.3, "0 to 0.3 eV": 0.62, "0 to 1.5 eV": 0.44}, "shares_at_the_fermi_level_percent": {"Pd 4d": 53, "Bi 6p": 30, "Y 4d": 3, "Bi 6s": 2, "the rest": 13}, "states_at_the_fermi_level_per_eV_per_atom_of_its_element": {"Y 4d": 0.22, "Pd 4d": 0.36, "Bi 6s": 0.043, "Bi 6p": 0.81}}, "structure": {"cell": {"a": 4.11, "c": 16.306}, "sites": [["Y", "1a", 0, 0, 0], ["Pd", "1c", 0.5, 0.5, 0], ["Pd", "1d", 0.5, 0.5, 0.5], ["Pd", "2h", 0.5, 0.5, 0.2533], ["Pd", "4i", 0, 0.5, 0.1255], ["Pd", "4i", 0, 0.5, 0.3751], ["Bi", "1b", 0, 0, 0.5], ["Bi", "2g", 0, 0, 0.2483]], "relaxed_in": "r²SCAN", "starting_structure": "a calculated one from the Alexandria database"}, "ground_state": {"method": "r²SCAN", "program": "our DFT code", "energy_above_hull_meV_per_atom": 16, "magnetic_order": "none"}, "notes_on_the_results": {"notes": ["Within 1.5 eV of the Fermi level the density of states, per eV and atom and averaged over about 0.1 eV, is highest (1.28) at the lower end of that range. Within 1.5 eV of the Fermi level it is lowest (0.22) at −0.25 eV."]}, "run_times": {"this_property": ["Our DFT code, r²SCAN single point with density of states (16 atoms, 243 k-points, 1,024-point k-mesh for the density of states): 41 s on 16 vCPUs (AMD EPYC)."]}}